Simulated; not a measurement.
{"series": "Responses to fields and strains: ZrO2 with n Sc on cation sites and n Ta on cation sites, in a cell of 32 formula units, stress-free", "what_changes": "the number n", "about": "These values are gathered from the members' own records, and the series may have further members that aren't given here. A pair of members is compared in the methods that have both. The methods disagree on it if two put it in opposite orders, each by more than any stated margin, and it's otherwise too close to tell if one is within that margin. Signs are counted likewise. A percentage is null where the mean size is within the margin. Agreement between methods doesn't show that they're right.", "quantities": [{"quantity": "the polar phase's mean static permittivity", "methods_and_checks": ["DFT, for one domain at 0 K, from structures that the learned potential PET-MAD proposed. Each functional has its own relaxations. Against measurements, the static permittivity of stress-free cells in r²SCAN+rVV10 had errors of −31 to +145% (8 values) in HfO2 and its alloys and −11 to +27% (6 values) in ZrO2 and its alloys."], "members": [{"member": "n = 0 (Zr32O64)", "r²SCAN+rVV10": 25.0, "r²SCAN": 25.8, "PBEsol": 26.4, "LDA": 24.5, "HSE06": 24.8}, {"member": "n = 1 (Zr30ScTaO64)", "r²SCAN+rVV10": 25.1, "r²SCAN": 26.0, "PBEsol": 26.5, "LDA": 24.7, "HSE06": 24.9}, {"member": "n = 2 (Zr28Sc2Ta2O64)", "r²SCAN+rVV10": 25.2, "r²SCAN": 26.1, "PBEsol": 26.6, "LDA": 24.7, "HSE06": 25.0}, {"member": "n = 4 (Zr24Sc4Ta4O64)", "r²SCAN+rVV10": 25.3, "r²SCAN": 26.3, "PBEsol": 26.8, "LDA": 24.8, "HSE06": 25.2}], "agreement": {"margin": 0.2, "all methods": {"on_each_member's_sign": {"agree": 4, "disagree": 0}, "on_each_pair's_order": {"agree": 1, "disagree": 0, "too_close_to_tell": 5}}, "r²SCAN against r²SCAN+rVV10": {"on_each_member's_sign": {"agree": 4, "disagree": 0}, "on_each_pair's_order": {"agree": 1, "disagree": 0, "too_close_to_tell": 5}, "mean_difference": 0.9, "mean_absolute_difference_as_percent_of_the_mean_size": 3.6, "mean_absolute_difference_in_changes_between_members_as_percent_of_their_mean_size": null}, "PBEsol against r²SCAN+rVV10": {"on_each_member's_sign": {"agree": 4, "disagree": 0}, "on_each_pair's_order": {"agree": 1, "disagree": 0, "too_close_to_tell": 5}, "mean_difference": 1.42, "mean_absolute_difference_as_percent_of_the_mean_size": 5.7, "mean_absolute_difference_in_changes_between_members_as_percent_of_their_mean_size": null}, "LDA against r²SCAN+rVV10": {"on_each_member's_sign": {"agree": 4, "disagree": 0}, "on_each_pair's_order": {"agree": 1, "disagree": 0, "too_close_to_tell": 5}, "mean_difference": -0.475, "mean_absolute_difference_as_percent_of_the_mean_size": 1.9, "mean_absolute_difference_in_changes_between_members_as_percent_of_their_mean_size": null}, "HSE06 against r²SCAN+rVV10": {"on_each_member's_sign": {"agree": 4, "disagree": 0}, "on_each_pair's_order": {"agree": 1, "disagree": 0, "too_close_to_tell": 5}, "mean_difference": -0.175, "mean_absolute_difference_as_percent_of_the_mean_size": 0.7, "mean_absolute_difference_in_changes_between_members_as_percent_of_their_mean_size": null}}}, {"quantity": "the polar phase's e33, in C/m²", "methods_and_checks": ["DFT, for one domain at 0 K, from structures that the learned potential PET-MAD proposed. Each functional has its own relaxations. Signs are for an axis along the polarisation, as counted from the fluorite structure. This quantity wasn't checked against measurements in HfO2 or ZrO2."], "members": [{"member": "n = 0 (Zr32O64)", "r²SCAN+rVV10": -1.66, "r²SCAN": -1.48, "PBEsol": -1.56, "LDA": -1.78, "HSE06": -1.41}, {"member": "n = 1 (Zr30ScTaO64)", "r²SCAN+rVV10": -1.65, "r²SCAN": -1.49, "PBEsol": -1.54, "LDA": -1.75, "HSE06": -1.42}, {"member": "n = 2 (Zr28Sc2Ta2O64)", "r²SCAN+rVV10": -1.64, "r²SCAN": -1.49, "PBEsol": -1.54, "LDA": -1.74, "HSE06": -1.43}, {"member": "n = 4 (Zr24Sc4Ta4O64)", "r²SCAN+rVV10": -1.65, "r²SCAN": -1.55, "PBEsol": -1.54, "LDA": -1.71, "HSE06": -1.51}], "agreement": {"margin": 0.015, "all methods": {"on_each_member's_sign": {"agree": 4, "disagree": 0}, "on_each_pair's_order": {"agree": 0, "disagree": 4, "too_close_to_tell": 2}}, "r²SCAN against r²SCAN+rVV10": {"on_each_member's_sign": {"agree": 4, "disagree": 0}, "on_each_pair's_order": {"agree": 0, "disagree": 0, "too_close_to_tell": 6}, "mean_difference": 0.147, "mean_absolute_difference_as_percent_of_the_mean_size": 8.9, "mean_absolute_difference_in_changes_between_members_as_percent_of_their_mean_size": null}, "PBEsol against r²SCAN+rVV10": {"on_each_member's_sign": {"agree": 4, "disagree": 0}, "on_each_pair's_order": {"agree": 1, "disagree": 0, "too_close_to_tell": 5}, "mean_difference": 0.105, "mean_absolute_difference_as_percent_of_the_mean_size": 6.4, "mean_absolute_difference_in_changes_between_members_as_percent_of_their_mean_size": null}, "LDA against r²SCAN+rVV10": {"on_each_member's_sign": {"agree": 4, "disagree": 0}, "on_each_pair's_order": {"agree": 1, "disagree": 0, "too_close_to_tell": 5}, "mean_difference": -0.095, "mean_absolute_difference_as_percent_of_the_mean_size": 5.8, "mean_absolute_difference_in_changes_between_members_as_percent_of_their_mean_size": null}, "HSE06 against r²SCAN+rVV10": {"on_each_member's_sign": {"agree": 4, "disagree": 0}, "on_each_pair's_order": {"agree": 0, "disagree": 1, "too_close_to_tell": 5}, "mean_difference": 0.207, "mean_absolute_difference_as_percent_of_the_mean_size": 12.6, "mean_absolute_difference_in_changes_between_members_as_percent_of_their_mean_size": null}}}, {"quantity": "the polar phase's d33 with its plane clamped, in pm/V", "methods_and_checks": ["DFT, for one domain at 0 K, from structures that the learned potential PET-MAD proposed. Each functional has its own relaxations. Signs are for an axis along the polarisation, as counted from the fluorite structure. This quantity wasn't checked against measurements in HfO2 or ZrO2."], "members": [{"member": "n = 0 (Zr32O64)", "r²SCAN+rVV10": -4.43, "r²SCAN": -3.9, "PBEsol": -4.29, "LDA": -4.76, "HSE06": -3.56}, {"member": "n = 1 (Zr30ScTaO64)", "r²SCAN+rVV10": -4.41, "r²SCAN": -3.93, "PBEsol": -4.25, "LDA": -4.7, "HSE06": -3.6}, {"member": "n = 2 (Zr28Sc2Ta2O64)", "r²SCAN+rVV10": -4.38, "r²SCAN": -3.95, "PBEsol": -4.24, "LDA": -4.65, "HSE06": -3.64}, {"member": "n = 4 (Zr24Sc4Ta4O64)", "r²SCAN+rVV10": -4.46, "r²SCAN": -4.17, "PBEsol": -4.3, "LDA": -4.64, "HSE06": -3.92}], "agreement": {"margin": 0.05, "all methods": {"on_each_member's_sign": {"agree": 4, "disagree": 0}, "on_each_pair's_order": {"agree": 0, "disagree": 3, "too_close_to_tell": 3}}, "r²SCAN against r²SCAN+rVV10": {"on_each_member's_sign": {"agree": 4, "disagree": 0}, "on_each_pair's_order": {"agree": 1, "disagree": 0, "too_close_to_tell": 5}, "mean_difference": 0.432, "mean_absolute_difference_as_percent_of_the_mean_size": 9.8, "mean_absolute_difference_in_changes_between_members_as_percent_of_their_mean_size": null}, "PBEsol against r²SCAN+rVV10": {"on_each_member's_sign": {"agree": 4, "disagree": 0}, "on_each_pair's_order": {"agree": 1, "disagree": 0, "too_close_to_tell": 5}, "mean_difference": 0.15, "mean_absolute_difference_as_percent_of_the_mean_size": 3.4, "mean_absolute_difference_in_changes_between_members_as_percent_of_their_mean_size": null}, "LDA against r²SCAN+rVV10": {"on_each_member's_sign": {"agree": 4, "disagree": 0}, "on_each_pair's_order": {"agree": 0, "disagree": 0, "too_close_to_tell": 6}, "mean_difference": -0.268, "mean_absolute_difference_as_percent_of_the_mean_size": 6.1, "mean_absolute_difference_in_changes_between_members_as_percent_of_their_mean_size": null}, "HSE06 against r²SCAN+rVV10": {"on_each_member's_sign": {"agree": 4, "disagree": 0}, "on_each_pair's_order": {"agree": 1, "disagree": 0, "too_close_to_tell": 5}, "mean_difference": 0.74, "mean_absolute_difference_as_percent_of_the_mean_size": 16.7, "mean_absolute_difference_in_changes_between_members_as_percent_of_their_mean_size": null}}}, {"quantity": "the tetragonal phase's mean static permittivity", "methods_and_checks": ["DFT, for one domain at 0 K, from structures that the learned potential PET-MAD proposed. Each functional has its own relaxations. Against measurements, the static permittivity of stress-free cells in r²SCAN+rVV10 had errors of −31 to +145% (8 values) in HfO2 and its alloys and −11 to +27% (6 values) in ZrO2 and its alloys."], "members": [{"member": "n = 0 (Zr32O64)", "r²SCAN+rVV10": 48.7, "r²SCAN": 56.8, "PBEsol": 51.5, "LDA": 40.2, "HSE06": 52.3}, {"member": "n = 1 (Zr30ScTaO64)", "r²SCAN+rVV10": 61.8, "r²SCAN": 98.1, "PBEsol": 64.3, "LDA": 44.2, "HSE06": 74.1}, {"member": "n = 2 (Zr28Sc2Ta2O64)", "r²SCAN+rVV10": 52.8, "r²SCAN": 60.5, "PBEsol": 56.7, "LDA": 49.0, "HSE06": 56.8}, {"member": "n = 4 (Zr24Sc4Ta4O64)", "note": "In r²SCAN and HSE06 the tetragonal cell has distorted with the cell's own period, and only 62% of the Hf and Zr that could have eight bonds keep them. That can halve its permittivity. The other methods are in a less distorted form.", "r²SCAN+rVV10": 50.4, "r²SCAN": 51.3, "PBEsol": 56.7, "LDA": 47.3, "HSE06": 47.4}], "agreement": {"margin": 0.5, "all methods": {"on_each_member's_sign": {"agree": 4, "disagree": 0}, "on_each_pair's_order": {"agree": 2, "disagree": 3, "too_close_to_tell": 1}}, "r²SCAN against r²SCAN+rVV10": {"on_each_member's_sign": {"agree": 4, "disagree": 0}, "on_each_pair's_order": {"agree": 5, "disagree": 1}, "mean_difference": 13.2, "mean_absolute_difference_as_percent_of_the_mean_size": 24.8, "mean_absolute_difference_in_changes_between_members_as_percent_of_their_mean_size": 255.6}, "PBEsol against r²SCAN+rVV10": {"on_each_member's_sign": {"agree": 4, "disagree": 0}, "on_each_pair's_order": {"agree": 5, "disagree": 0, "too_close_to_tell": 1}, "mean_difference": 3.88, "mean_absolute_difference_as_percent_of_the_mean_size": 7.3, "mean_absolute_difference_in_changes_between_members_as_percent_of_their_mean_size": 30.0}, "LDA against r²SCAN+rVV10": {"on_each_member's_sign": {"agree": 4, "disagree": 0}, "on_each_pair's_order": {"agree": 4, "disagree": 2}, "mean_difference": -8.25, "mean_absolute_difference_as_percent_of_the_mean_size": 15.4, "mean_absolute_difference_in_changes_between_members_as_percent_of_their_mean_size": 115.6}, "HSE06 against r²SCAN+rVV10": {"on_each_member's_sign": {"agree": 4, "disagree": 0}, "on_each_pair's_order": {"agree": 5, "disagree": 1}, "mean_difference": 4.22, "mean_absolute_difference_as_percent_of_the_mean_size": 10.7, "mean_absolute_difference_in_changes_between_members_as_percent_of_their_mean_size": 111.0}}}, {"quantity": "the monoclinic phase's mean static permittivity", "methods_and_checks": ["DFT, for one domain at 0 K, from structures that the learned potential PET-MAD proposed. Each functional has its own relaxations. Against measurements, the static permittivity of stress-free cells in r²SCAN+rVV10 had errors of −31 to +145% (8 values) in HfO2 and its alloys and −11 to +27% (6 values) in ZrO2 and its alloys."], "members": [{"member": "n = 0 (Zr32O64)", "r²SCAN+rVV10": 19.8, "r²SCAN": 20.1, "PBEsol": 20.6, "LDA": 19.5, "HSE06": 19.2}, {"member": "n = 1 (Zr30ScTaO64)", "r²SCAN+rVV10": 19.9, "r²SCAN": 20.2, "PBEsol": 20.8, "LDA": 19.6, "HSE06": 19.4}, {"member": "n = 2 (Zr28Sc2Ta2O64)", "r²SCAN+rVV10": 20.1, "r²SCAN": 20.4, "PBEsol": 20.9, "LDA": 19.8, "HSE06": 19.5}, {"member": "n = 4 (Zr24Sc4Ta4O64)", "r²SCAN+rVV10": 20.2, "r²SCAN": 20.6, "PBEsol": 21.1, "LDA": 20.0, "HSE06": 19.7}], "agreement": {"margin": 0.2, "all methods": {"on_each_member's_sign": {"agree": 4, "disagree": 0}, "on_each_pair's_order": {"agree": 3, "disagree": 0, "too_close_to_tell": 3}}, "r²SCAN against r²SCAN+rVV10": {"on_each_member's_sign": {"agree": 4, "disagree": 0}, "on_each_pair's_order": {"agree": 3, "disagree": 0, "too_close_to_tell": 3}, "mean_difference": 0.325, "mean_absolute_difference_as_percent_of_the_mean_size": 1.6, "mean_absolute_difference_in_changes_between_members_as_percent_of_their_mean_size": 21.4}, "PBEsol against r²SCAN+rVV10": {"on_each_member's_sign": {"agree": 4, "disagree": 0}, "on_each_pair's_order": {"agree": 3, "disagree": 0, "too_close_to_tell": 3}, "mean_difference": 0.85, "mean_absolute_difference_as_percent_of_the_mean_size": 4.3, "mean_absolute_difference_in_changes_between_members_as_percent_of_their_mean_size": 28.6}, "LDA against r²SCAN+rVV10": {"on_each_member's_sign": {"agree": 4, "disagree": 0}, "on_each_pair's_order": {"agree": 3, "disagree": 0, "too_close_to_tell": 3}, "mean_difference": -0.275, "mean_absolute_difference_as_percent_of_the_mean_size": 1.4, "mean_absolute_difference_in_changes_between_members_as_percent_of_their_mean_size": 21.4}, "HSE06 against r²SCAN+rVV10": {"on_each_member's_sign": {"agree": 4, "disagree": 0}, "on_each_pair's_order": {"agree": 3, "disagree": 0, "too_close_to_tell": 3}, "mean_difference": -0.55, "mean_absolute_difference_as_percent_of_the_mean_size": 2.8, "mean_absolute_difference_in_changes_between_members_as_percent_of_their_mean_size": 28.6}}}]}